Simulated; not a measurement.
{"formula": "Mg4Pd15Bi", "space_group": "P4/mmm", "property": "electric field gradients and quadrupole couplings", "method": {"name": "r²SCAN", "program": "our DFT code", "known_error": "In our tests on 74 crystals, 83 quadrupole couplings of various elements lay typically 10% from the measured ones, and within 25% four times in five, though small ones can be far off."}, "notes": ["The gradients are for atoms at rest. Vzz is the tensor's principal value of largest size. A coupling is the size of eQVzz/h, for the isotope's tabulated quadrupole moment Q (Stone, IAEA, INDC(NDS)-0833, 2021, and for Bi arXiv:2503.19488). A site's number counts its element's sites in the structure's order. The gradients are calculated with harder PAW data than usual, which can change the gradients at elements other than Bi by about a tenth.", "Spin–orbit coupling is left out, which can move the gradients at and beside Bi. In our tests it moved some heavy elements' by next to nothing, and Bi's in Bi₂Se₃ by over half."], "caution": "Some of these results are doubtful; see the notes after them.", "structure": {"cell": {"a": 3.98, "c": 19.684}, "sites": [["Mg", "2g", 0, 0, 0.2066], ["Mg", "2g", 0, 0, 0.4017], ["Pd", "1c", 0.5, 0.5, 0], ["Pd", "2e", 0, 0.5, 0.5], ["Pd", "2h", 0.5, 0.5, 0.206], ["Pd", "2h", 0.5, 0.5, 0.4026], ["Pd", "4i", 0, 0.5, 0.1074], ["Pd", "4i", 0, 0.5, 0.3045], ["Bi", "1a", 0, 0, 0]], "relaxed_in": "r²SCAN", "starting_structure": "a calculated one from the Alexandria database"}, "values": {"sites": {"Mg1": {"Vzz_1e21_V_per_m2": 0.06, "asymmetry": 0.0, "isotope": "25Mg", "quadrupole_coupling_size_MHz": 0.276, "highest_NQR_line_MHz": 0.083}, "Mg2": {"Vzz_1e21_V_per_m2": -0.02}, "Pd1": {"Vzz_1e21_V_per_m2": -8.29, "asymmetry": 0.0, "isotope": "105Pd", "quadrupole_coupling_size_MHz": 132, "highest_NQR_line_MHz": 39.7}, "Pd2": {"Vzz_1e21_V_per_m2": -4.91, "asymmetry": 0.46, "isotope": "105Pd", "quadrupole_coupling_size_MHz": 78.3, "highest_NQR_line_MHz": 22.6}, "Pd3": {"Vzz_1e21_V_per_m2": -3.57, "asymmetry": 0.0, "isotope": "105Pd", "quadrupole_coupling_size_MHz": 56.9, "highest_NQR_line_MHz": 17.1}, "Pd4": {"Vzz_1e21_V_per_m2": -3.43, "asymmetry": 0.0, "isotope": "105Pd", "quadrupole_coupling_size_MHz": 54.8, "highest_NQR_line_MHz": 16.4}, "Pd5": {"Vzz_1e21_V_per_m2": -6.12, "asymmetry": 0.08, "isotope": "105Pd", "quadrupole_coupling_size_MHz": 97.7, "highest_NQR_line_MHz": 29.3}, "Pd6": {"Vzz_1e21_V_per_m2": -4.27, "asymmetry": 0.06, "isotope": "105Pd", "quadrupole_coupling_size_MHz": 68.1, "highest_NQR_line_MHz": 20.4}, "Bi": {"Vzz_1e21_V_per_m2": 7.49, "asymmetry": 0.0, "Vzz_axis": "along c", "isotope": "209Bi", "quadrupole_coupling_size_MHz": 76.5, "highest_NQR_line_MHz": 12.7}}}, "ground_state": {"method": "r²SCAN", "program": "our DFT code", "energy_above_hull_meV_per_atom": 10, "magnetic_order": "none"}, "notes_on_the_results": {"notes": ["By Löwdin's projections, Bi's p orbital along the axis of Vzz holds 1.00 electrons, and the two across it 1.00 each on average. These counts move charge from anions to cations, so they compare only between sites with like neighbours, and to about 0.03 electron. In our tests an imbalance of under 0.2 electron followed the gradient poorly.", "The gradient at Pd1, Pd2, Pd3, Pd4, Pd5 and Pd6 is what is left of large parts that cancel. In our repeats of gradients over 0.3 × 10²¹ V/m² that passed our other checks, our DFT code's and VASP's sizes differed by over a quarter at 3 of 36 sites of Pd and 12 of 55 of Pt.", "At Mg1, Mg2, Pd1, Pd2, Pd3, Pd4, Pd5 and Pd6, a coarser mesh of k-points may change the gradient by up to a quarter, or by 0.04 × 10²¹ V/m² where it is small.", "At Mg2 the asymmetry comes out as 0.00, and 25Mg's coupling and highest NQR line as 0.105 and 0.031 MHz. Only Vzz is given as a value, and it shows only that the gradient is near zero, since in a metal so small a one may be mostly the k-mesh's noise."]}, "run_times": {"this_property": ["Our DFT code, r²SCAN single point with electric field gradients, 2 runs (20 atoms, 800 eV cutoff): 85 s (324 k-points) and 2.2 min (676 k-points) on 16 vCPUs (Intel Xeon).", "Our DFT code, r²SCAN single point (20 atoms, 676 k-points): 79 s on 16 vCPUs (Intel Xeon).", "Together these used 79 vCPU-minutes."]}}